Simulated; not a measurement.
{"formula": "PdZn2", "space_group": "Cmm2", "property": "orbital make-up of the electronic states", "method": {"name": "r²SCAN, with Löwdin's projections of the states", "program": "our DFT code", "known_error": "In our tests on 61 crystals, our DFT code and VASP agreed within 0.05 eV on a centre and 1 point on a share nine times in ten, but another choice of orbitals often changes a share by 10 to 60% of itself, and typically moves a centre by 0.1 eV, or by 0.3 for an early metal's d and 0.7 for a metal's p."}, "notes": ["Our DFT code projects the states on free atoms' orbitals, made orthogonal by Löwdin's method, and our own script averages over energy, so counts and shares are approximate.", "A shell's centre is the mean energy of the middle 80% of its filled states, over all its element's atoms, and its marks are the means around their 10% and 90% points. Its count includes its share of the bonds, so a formally empty shell has one too.", "In our tests against measurement (in arXiv:1505.05245 and arXiv:2007.11150), r²SCAN put the d states of Zn and Cd 1.6 to 3.2 eV too high.", "Energies are from the Fermi level, and states are counted down to −12 eV, or −17 for Zn 3d. A shell may have gaps between its marks, so its centre is a mean and needn't be a level. Weight in a distant band can pull a mark far out, and the centre too.", "Densities of states are of both spins, and are converged to about 5%, except beside narrow peaks and in dips. Those at the Fermi level are averaged over about 0.1 eV, so beside a steep edge they take in its tail."], "caution": "Some of these results are doubtful; see the notes after them.", "structure": {"cell": {"a": 7.334, "b": 7.509, "c": 12.183}, "sites": [["Pd", "2a", 0, 0, 0], ["Pd", "2a", 0, 0, 0.3301], ["Pd", "4d", 0.2802, 0, 0.5051], ["Pd", "4e", 0, 0.2746, 0.8324], ["Pd", "4e", 0, 0.2869, 0.1596], ["Zn", "2a", 0, 0, 0.6615], ["Zn", "2b", 0, 0.5, 0.3318], ["Zn", "2b", 0, 0.5, 0.6693], ["Zn", "2b", 0, 0.5, 0.9952], ["Zn", "4c", 0.25, 0.25, 0.3313], ["Zn", "4c", 0.25, 0.25, 0.6647], ["Zn", "4c", 0.25, 0.25, 0.9976], ["Zn", "4d", 0.2178, 0, 0.168], ["Zn", "4d", 0.2235, 0, 0.8307], ["Zn", "4e", 0, 0.2231, 0.4924]], "relaxed_in": "r²SCAN", "starting_structure": "a calculated one from the Materials Project"}, "values": {"filled_shells": {"Pd 4d": {"electrons_per_atom": 9.6, "centre_eV": -3.4, "lower_mark_eV": -5.6, "upper_mark_eV": -2.1}, "Zn 3d": {"electrons_per_atom": 10.0, "centre_eV": -7.63, "lower_mark_eV": -8.2, "upper_mark_eV": -7.0}}, "states_at_the_fermi_level_per_eV_per_atom": 0.17, "mean_states_per_eV_per_atom_in_ranges_from_the_fermi_level": {"−1.5 to 0 eV": 0.29, "−0.3 to 0 eV": 0.21, "0 to 0.3 eV": 0.15, "0 to 1.5 eV": 0.24}, "shares_at_the_fermi_level_percent": {"Pd 4d": 18, "Zn 3d": 2, "the rest": 80}, "states_at_the_fermi_level_per_eV_per_atom_of_its_element": {"Pd 4d": 0.093, "Zn 3d": 0.004}}, "ground_state": {"method": "r²SCAN", "program": "our DFT code", "energy_above_hull_meV_per_atom": 4, "magnetic_order": "none"}, "notes_on_the_results": {"notes": ["Within 1.5 eV of the Fermi level the density of states, per eV and atom and averaged over about 0.1 eV, is highest (0.36) at −1.05 eV. Within 1.5 eV of the Fermi level it is lowest (0.14) at +0.20 eV.", "The rest of the states lies in shells that aren't named, such as most elements' outer s, or in no orbital, as between the atoms. At the Fermi level it is so large that the named shells are a poor description. Most metals' empty p shells aren't projected on, so their neighbours' counts and shares take in part of that weight.", "The remaining notes are on the crystal's structure and ground state.", "Learned potentials relaxed some other structures of this formula and put them higher, and DFT didn't calculate them, so one may still be lower."]}, "run_times": {"this_property": ["Our DFT code, r²SCAN single point with density of states (24 atoms, 147 k-points, 1,014-point k-mesh for the density of states): 3.9 min on 16 vCPUs (Intel Xeon)."]}}